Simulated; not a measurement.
{"formula": "Ba2NbF8", "space_group": "Cm", "property": "phonon spectrum", "method": {"name": "harmonic phonons by finite displacements in r²SCAN", "program": "Our DFT code for the forces and phonopy 4.13 for the interpolation, with our own scripts for the force constants and sums", "known_error": "In our tests of r²SCAN, 11 of 136 crystals with a measured structure had an imaginary mode, and in 7 crystals whose lowest mode was at 20i to 73i cm⁻¹, VASP's lay within 9 cm⁻¹ of it."}, "notes": ["The force constants are from frozen waves at 8 distinct wavevectors, on a superlattice that is at least 8 Å across.", "Its magnetic state has less symmetry than its space group, as has any distortion that comes with it, which can split modes, and where it makes two kinds of one named point, the softer is listed.", "The LO–TO splitting is from Born charges and ε∞ found by perturbation theory in our DFT code with PBEsol+U, on the crystal as relaxed in PBEsol+U, with a U of 3.5 eV on Nb, so the longitudinal modes and the highest frequency are less sure than the rest.", "The optical frequencies at Γ are without the shift of the longitudinal modes.", "The zone's boundary is listed only where a wave doubles the cell.", "A negative frequency is an imaginary one.", "Wavevectors q are in the reciprocal axes of the conventional cell. After ≡ comes the shortest equivalent one.", "The remaining notes are on the crystal's structure and ground state.", "r²SCAN can choose the wrong magnetic order, or give one to a crystal that really has none."], "caution": "Some of these results are doubtful; see the notes after them.", "values": {"has_imaginary_modes": true, "most_imaginary_frequency_cm-1": -19, "most_imaginary_at": "q = (1/2, 1/2, 1/2)", "highest_frequency_cm-1": 606, "optical_frequencies_at_gamma_cm-1": [48, 83, 94, 95, 96, 112, 118, 124, 133, 151, 175, 186, 197, 199, 220, 227, 228, 238, 252, 266, 283, 304, 313, 350, 369, 414, 418, 495, 544, 582], "highest_longitudinal_frequency_at_gamma_cm-1": 605, "frequencies_at_zone_boundary_cm-1": {"q = (1/2, 1/2, 1/2)": [-19, 59, 64, 76, 77, 84, 111, 115, 124, 140, 142, 145, 146, 156, 171, 196, 210, 211, 230, 235, 252, 267, 282, 295, 317, 322, 349, 399, 418, 456, 495, 517, 582], "q = (0, 0, 1/2)": [38, 72, 77, 84, 93, 99, 119, 125, 132, 140, 148, 149, 156, 161, 166, 199, 208, 219, 221, 237, 261, 265, 275, 294, 310, 328, 350, 389, 440, 442, 493, 517, 578], "q = (1, 0, 1/2) ≡ (0, 1, 1/2)": [43, 70, 76, 86, 91, 101, 111, 122, 131, 146, 151, 151, 160, 160, 174, 197, 209, 213, 217, 237, 253, 261, 280, 293, 313, 334, 348, 389, 441, 444, 491, 516, 578], "q = (1/2, 1/2, 0)": [43, 64, 70, 73, 80, 91, 96, 108, 114, 128, 149, 155, 169, 188, 192, 204, 207, 215, 224, 230, 235, 249, 259, 276, 310, 311, 350, 368, 424, 475, 495, 573, 579], "q = (1, 0, 0) ≡ (0, 1, 0)": [44, 52, 55, 58, 59, 74, 85, 111, 114, 116, 124, 125, 166, 173, 191, 195, 216, 222, 222, 228, 248, 265, 280, 301, 310, 317, 350, 368, 413, 419, 495, 583, 606]}, "dispersion_cm-1": {"(ζ, 0, 0)": {"ζ = 0": [0, 0, 0, 48, 83, 94, 95, 99, 112, 118, 133, 151, 175, 185, 197, 197, 202, 220, 227, 228, 238, 252, 266, 283, 312, 313, 351, 369, 414, 419, 544, 577, 587], "ζ = 1/2*": [41, 66, 67, 77, 77, 92, 101, 103, 114, 128, 150, 152, 172, 186, 194, 201, 209, 215, 225, 227, 236, 249, 259, 276, 310, 311, 350, 368, 424, 473, 496, 573, 579], "ζ = 1": [44, 52, 55, 58, 59, 74, 85, 111, 114, 116, 124, 125, 166, 173, 191, 195, 216, 222, 222, 228, 248, 265, 280, 301, 310, 317, 350, 368, 413, 419, 495, 583, 606]}, "(0, ζ, 0)": {"ζ = 0": [0, 0, 0, 49, 91, 95, 96, 105, 112, 118, 124, 133, 159, 176, 186, 199, 215, 220, 228, 229, 247, 266, 274, 302, 304, 323, 350, 369, 414, 418, 495, 582, 605], "ζ = 1/2*": [26, 30, 34, 54, 80, 84, 95, 108, 113, 119, 122, 129, 162, 175, 188, 197, 216, 220, 226, 228, 248, 265, 277, 302, 306, 320, 350, 369, 414, 418, 495, 583, 605], "ζ = 1": [44, 52, 55, 58, 59, 74, 85, 111, 114, 116, 124, 125, 166, 173, 191, 195, 216, 222, 222, 228, 248, 265, 280, 301, 310, 317, 350, 368, 413, 419, 495, 583, 606]}, "(0, 0, ζ)": {"ζ = 0": [0, 0, 0, 48, 83, 94, 95, 96, 112, 118, 132, 141, 151, 175, 186, 197, 207, 222, 227, 238, 252, 266, 283, 296, 310, 313, 351, 372, 414, 444, 544, 545, 583], "ζ = 1/4*": [34, 59, 61, 86, 88, 98, 106, 113, 117, 125, 136, 147, 156, 166, 182, 192, 206, 215, 228, 236, 258, 267, 281, 290, 318, 319, 346, 385, 439, 440, 511, 534, 577], "ζ = 1/2": [38, 72, 77, 84, 93, 99, 119, 125, 132, 140, 148, 149, 156, 161, 166, 199, 208, 219, 221, 237, 261, 265, 275, 294, 310, 328, 350, 389, 440, 442, 493, 517, 578]}}, "density_of_states": {"bin_width_cm-1": 40, "percent_of_modes": [2, 10, 14, 13, 9, 12, 9, 7, 5, 3, 4, 2, 3, 2, 4, 0], "percent_imaginary": 0.2}, "mean_frequency_cm-1": null, "zero_point_energy_meV_per_atom": null, "vibrational_entropy_J_per_K_mol_atoms": null, "isochoric_heat_capacity_J_per_K_mol_atoms": null}, "structure": {"cell": {"a": 6.383, "b": 15.498, "c": 4.175, "beta": 124.74}, "sites": [["Ba", "4b", 0, 0.165, 0], ["Nb", "2a", 0.4882, 0, 0.0514], ["F", "2a", 0.1749, 0, 0.0623], ["F", "2a", 0.6073, 0, 0.6645], ["F", "4b", 0.2689, 0.4139, 0.3122], ["F", "4b", 0.2888, 0.1034, 0.7391], ["F", "4b", 0.5002, 0.2312, 0.4941]], "relaxed_in": "r²SCAN", "starting_structure": "a calculated one from the Alexandria database"}, "ground_state": {"method": "r²SCAN", "program": "our DFT code", "energy_above_hull_meV_per_atom": 55, "magnetic_order": "antiferromagnetic"}, "notes_on_the_results": {"notes": ["There are imaginary modes at 2 of the 8 wavevectors that were calculated. The lowest calculated mode is 19i cm⁻¹ at q = (1/2, 1/2, 1/2). It has 53% of its kinetic energy on F and 45% on Ba. F moves furthest. So the crystal would probably distort at 0 K, unless zero-point motion prevents it. Heat can make such a structure stable, which harmonic phonons can't show. The interpolation between the waves goes down to 31i cm⁻¹, which may be its own error.", "The sums over the modes don't count as values, since they need every mode to be real. With every imaginary mode, which is 0.2% of all, taken as a real one of the same size, the sums over the zone give a mean frequency of 233 cm⁻¹, a zero-point energy of 43.3 meV per atom, and at 298 K an entropy of 29.0 and a heat capacity of 21.9 J/(K·mol of atoms). The lowest gap in the spectrum runs from 351 to 368 cm⁻¹.", "The forces are those of its calculated antiferromagnetic order at 0 K.", "The dispersion's lines are in the reciprocal axes of the conventional cell, and run from Γ up to the wave that doubles the primitive cell. A point with * is interpolated, which is least sure for the lowest branches, and can make a real mode imaginary. At ζ = 0 the longitudinal modes have their shift for that direction. On a superlattice under 10 Å across, a low mode with * can be off by half or more, as one was in our test of HfVGe. The moments make some equivalent directions unlike. Each line is only one of those, and its indices don't say which. Here the interpolation may well make the lowest modes too soft.", "The remaining notes are on the crystal's structure and ground state.", "Without a U, the gap in r²SCAN of a compound with moments on an open d shell can be several times too narrow."]}, "run_times": {"this_property": ["Our DFT code, r²SCAN single point, 298 runs (spin-polarised): from 37 s (22 atoms, 192 k-points) to 3.8 min (44 atoms, 96 k-points) on 16 vCPUs (AMD EPYC), summing to 11 h.", "Our DFT code, PBEsol+U single point, 3 runs (22 atoms, spin-polarised): from 12 s (36 k-points) to 25 s (112 k-points) on 16 vCPUs (AMD EPYC), summing to 55 s.", "Our DFT code, PBEsol+U single point, 2 runs (22 atoms, 16 k-points, spin-polarised, light settings): 11 to 14 s each on 4 vCPUs (AMD EPYC).", "Our DFT code, PBEsol+U search for the lowest filling of the orbitals, 2 runs (22 atoms, 12 k-points, spin-polarised, light settings): 12 to 54 s each on 4 vCPUs (AMD EPYC).", "Our DFT code, PBEsol+U relaxation (22 atoms, 36 k-points, spin-polarised, 6 steps): 21 s on 16 vCPUs (AMD EPYC).", "Our DFT code, PBEsol+U single point with band energies, 2 runs (22 atoms, 112 k-points, spin-polarised): 39 s (bands at 113 k-points) and 40 s (bands at 52 k-points) on 16 vCPUs (AMD EPYC).", "Our DFT code, PBEsol+U DFPT permittivity and Born charges with their ground state (22 atoms, 56 k-points, further k-points of its own for the field's response, spin-polarised): 48 s on 16 vCPUs (AMD EPYC).", "phonopy, phonon spectrum and thermal properties from given force constants (11 atoms): 14 s on 4 vCPUs (Intel Xeon).", "phonopy, phonon density of states from given force constants (11 atoms): 6 s on 4 vCPUs (Intel Xeon).", "phonopy, phonon dispersion from given force constants (11 atoms): 2 s on 4 vCPUs (Intel Xeon).", "Together these used 177 vCPU-hours."]}}